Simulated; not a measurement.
{"formula": "C7H6AgF3N4O3S", "space_group": "P2_1", "property": "surface energy and band edges", "of": {"face": "(1 2 0)", "terminations": ["O (out of Ag2C10O2N5HF5), with O (out of C2O3N2H5S) at 0.54 Å, S at 1.02 Å, HF at 1.46 Å, H at 1.66 Å, OH at 1.90 Å, C2NH2 at 2.11 Å, Ag2C9O2N5HF2 (out of Ag2C10O2N5HF5) at 2.78 Å and C2O3N2H5S at 3.43 Å beneath it as cut", "CF3 (out of Ag2C10O2N5HF5), with H at 1.82 Å, C2O2N2H5S (out of C2O3N2H5S) at 2.24 Å, Ag2C10ON5HF5 (out of Ag2C10O2N5HF5) at 2.91 Å and C2NH2 at 3.55 Å beneath it as cut"]}, "method": {"name": "r²SCAN+rVV10 on a slab", "program": "dft"}, "notes": ["The cut isn't flat, but goes round some atoms.", "The cut breaks only hydrogen bonds, 1.1 H···O (1.83 Å) per nm², for the two new faces together.", "The slab's two sides differ, so its energy and stress are their means, and any pair of numbers is in the order of the terminations.", "The slab is bare and stoichiometric. A learned potential (PET-OMat) chose its cut.", "The remaining notes are on the crystal's structure and ground state.", "r²SCAN+rVV10 puts Cu's and Ag's filled d levels too high, so such a compound's gap is typically 0.6 to 1.1 eV too narrow, and can close."], "caution": "Some of these results are doubtful; see the notes after them.", "structure": {"cell": {"a": 8.517, "b": 6.419, "c": 9.996, "beta": 90.56}, "sites": [["Ag", "2a", -0.0119, -0.0185, 0.2642], ["C", "2a", 0.0569, 0.4678, 0.1666], ["C", "2a", 0.0773, 0.4719, 0.4232], ["C", "2a", 0.0051, 0.9586, 0.6993], ["C", "2a", 0.0274, 0.964, 0.9549], ["C", "2a", 0.2123, 0.492, 0.1292], ["C", "2a", 0.162, -0.052, 0.6628], ["C", "2a", 0.4672, 0.3191, 0.7107], ["O", "2a", 0.2904, -0.0235, 0.1681], ["O", "2a", 0.4599, 0.669, 0.8397], ["O", "2a", 0.391, 0.1542, 0.3678], ["N", "2a", 0.0696, 0.4838, 0.9421], ["N", "2a", 0.022, 0.9731, 0.4746], ["N", "2a", 0.2151, 0.4998, -0.0046], ["N", "2a", 0.1668, -0.0436, 0.5288], ["H", "2a", 0.2023, 0.478, 0.4409], ["H", "2a", 0.1518, 0.949, 0.9735], ["H", "2a", 0.3084, 0.538, 0.9369], ["H", "2a", 0.3188, 0.5036, 0.1874], ["H", "2a", 0.268, -0.066, 0.7221], ["H", "2a", 0.2615, -0.0086, 0.4708], ["S", "2a", 0.4259, 0.0567, 0.2401], ["F", "2a", 0.3371, 0.3667, 0.641], ["F", "2a", 0.4437, 0.6954, 0.3653], ["F", "2a", 0.4249, 0.2109, 0.8194]], "relaxed_in": "r²SCAN+rVV10", "starting_structure": "a measured one from the Crystallography Open Database", "slab": {"atoms": 300, "thickness_A": 18.0, "surface_cell": {"a": 10.0, "b": 18.2, "gamma": 89.5}}}, "values": {"mean_surface_energy_J_per_m2": null, "ionisation_energy_eV": null, "electron_affinity_eV": null}, "ground_state": {"method": "r²SCAN+rVV10", "program": "dft", "energy_above_hull_meV_per_atom": 297, "magnetic_order": "none"}, "notes_on_the_results": {"notes": ["As cut, the slab has an electric field inside, from a polar cut or from charge that passes between its sides, and it wasn't relaxed. Another termination of this face needn't have one. Such a field tilts a slab's levels, and makes its energy depend on its thickness. So its figures are unreliable, and none is given as a value.", "The remaining notes are on the crystal's structure and ground state.", "The crystal's relaxation moved far from the starting structure.", "Its volume ends 7% smaller than in the measured structure from which it began. The calculation leaves out thermal and zero-point expansion."], "on_the_method": {"known_error": "None applies, since it gives no value."}}, "run_times": {"this_property": ["The learned potential PET-OMat, first guess at the structure, which DFT may not use (50 atoms): 35 s on 4 vCPUs (AMD EPYC).", "The learned potential PET-OMat, screening and relaxations of candidate slabs, 8 runs: from 10 s (at most 128 atoms) to 23 min (at most 200 atoms, 8 faces) on 16 vCPUs, summing to 69 min.", "r²SCAN+rVV10 single point, 17 runs: from 12 s (50 atoms, 32 k-points) to 14 min (300 atoms, 18 k-points, cell with vacuum) on 16 vCPUs, summing to 34 min.", "r²SCAN+rVV10 relaxation in a fixed cell, 4 runs (6 k-points, cell with vacuum): from 1.7 min (100 atoms, 15 steps) to 2.4 min (150 atoms, 17 steps) on 16 vCPUs (AMD EPYC), summing to 8.1 min.", "r²SCAN+rVV10 single point with band energies, 4 runs: from 9 s (50 atoms, 12 k-points, bands at 1 k-point) to 2.0 min (150 atoms, 12 k-points, bands at 14 k-points, cell with vacuum) on 16 vCPUs (AMD EPYC), summing to 4.2 min.", "HSE06 single point with band energies (50 atoms, 12 k-points, bands at 3 k-points): 38 s on 16 vCPUs (AMD EPYC).", "HSE06 single point, 2 runs (100 atoms, cell with vacuum): 31 s (2 k-points) and 80 s (4 k-points) on 16 vCPUs (AMD EPYC).", "Together these used 31 vCPU-hours.", "These runs were for 6 cuts of its faces together."]}}